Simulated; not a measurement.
{"formula": "MnCrSbF6", "space_group": "C2/c", "property": "dielectric response", "method": {"name": "r²SCAN+U (U = 1.7 eV on Mn and 1 eV on Cr) finite displacements for the vibrations and the Born charges, by forces and Berry phases, and HSE06 perturbation theory for the electronic permittivity, at 0 K, in its magnetic order and averaged over that order's domains", "program": "dft", "known_error": "In our tests of this method on magnetic insulators in which HSE06 gave a value, most of them with a U, the electronic permittivity was typically 5% from the measured one (12 crystals, whose mean errors reached 10%), and the static one typically 7% (15, many measured at room temperature, whose mean errors reached 21%)."}, "notes": ["Perturbation theory here doesn't take r²SCAN with spin, so the electronic permittivity is HSE06's, on the same structure.", "The indices and the reflectance, at normal incidence, hold well below the gap and above the vibrations, and the polarisability is by Clausius and Mossotti's relation. A single permittivity is a mean over directions, and the single index and the reflectance follow from the mean electronic permittivity. The principal indices are listed lowest first, and the birefringence is their spread.", "Tensors have x along a and y in the plane of a and b, and a Born tensor is that of the atom at its site's listed position, with a row for each direction of the field. An element's sites are numbered in the structure's order.", "The listed frequencies are harmonic, at Γ and transverse, with each degenerate set given once. Stability away from Γ wasn't calculated.", "The values leave out spin–orbit coupling.", "The remaining notes are on the crystal's structure and ground state.", "In our tests on five chlorides and bromides, the gap in r²SCAN with a U was up to 1.5 eV too narrow. We have tested no fluoride, whose gap may be several eV too narrow.", "r²SCAN+U can choose the wrong magnetic order, or give one to a crystal that really has none.", "With a U, an order of the d orbitals can distort a crystal far more than it really does."], "caution": "Some of these results are doubtful; see the notes after them.", "structure": {"cell": {"a": 6.054, "b": 9.086, "c": 10.884, "beta": 101.6}, "sites": [["Mn", "4e", 0, 0.3408, 0.25], ["Cr", "4e", 0, 0.6807, 0.25], ["Sb", "4a", 0, 0, 0], ["F", "8f", 0.0865, 0.4794, 0.6512], ["F", "8f", 0.1024, 0.1837, 0.1323], ["F", "8f", 0.1389, 0.1649, 0.654]], "relaxed_in": "r²SCAN+U (U = 1.7 eV on Mn and 1 eV on Cr)", "starting_structure": "a calculated one from the Alexandria database"}, "values": {"static_permittivity": 12.3, "electronic_permittivity": 2.61, "ionic_permittivity": 9.7, "refractive_index": 1.62, "principal_refractive_indices": [1.558, 1.644, 1.646], "birefringence": 0.087, "reflectance_below_the_gap": 0.055, "electronic_polarisability_Å3_per_formula_unit": 12.2, "static_permittivity_tensor": [[9.07, 0, 5.83], [0, 12.3, 0], [5.83, 0, 15.6]], "electronic_permittivity_tensor": [[2.46, 0, 0.09], [0, 2.7, 0], [0.09, 0, 2.67]], "born_charges_e": [{"site": "Mn", "mean": 2.48, "tensor": [[2.4, 0, 0.05], [0, 2.79, 0], [0.06, 0, 2.25]]}, {"site": "Cr", "mean": 2.18, "tensor": [[1.98, 0, -0.19], [0, 2.61, 0], [-0.28, 0, 1.96]]}, {"site": "Sb", "mean": 3.03, "tensor": [[1.47, -0.01, 0.59], [-0.08, 3.74, 0.12], [0.59, 0.3, 3.88]]}, {"site": "F1", "mean": -1.13, "tensor": [[-1.04, -0.08, 0.24], [-0.09, -1.4, 0.1], [0.27, 0.13, -0.95]]}, {"site": "F2", "mean": -1.39, "tensor": [[-0.92, -0.1, -0.24], [-0.03, -1.69, -1.02], [-0.21, -1.13, -1.57]]}, {"site": "F3", "mean": -1.33, "tensor": [[-0.97, 0.01, -0.23], [-0.01, -1.48, -1.0], [-0.24, -0.98, -1.52]]}], "infrared_active_frequencies_cm-1": [61, 66, 72, 79, 87, 101, 104, 122, 131, 134, 147, 157, 158, 184, 186, 204, 216, 237, 244, 249, 319, 328, 352, 396, 419, 454, 484], "permittivity_that_each_adds": [0.12, 0.23, 0.27, 0.13, 0.06, 0.19, 0.41, 3.75, 0.2, 0.02, 0.04, 0.14, 1.24, 0.11, 0.44, 0.24, 0.74, 0.2, 0.04, 0.09, 0.11, 0.15, 0.56, 0.01, 0.0, 0.15, 0.08], "other_optical_frequencies_cm-1": [41, 72, 79, 80, 95, 131, 142, 153, 163, 171, 174, 187, 220, 230, 259, 276, 301, 364, 378, 400, 410, 446, 488, 501], "highest_polar_longitudinal_frequency_cm-1": 551}, "ground_state": {"method": "r²SCAN+U", "program": "dft", "energy_above_hull_meV_per_atom": 306, "magnetic_order": "antiferromagnetic"}, "notes_on_the_results": {"notes": ["Of the 9.70 that the ions add to the mean permittivity, 3.75 comes from the vibration at 122 cm⁻¹ (kinetic energy 78% F) and 1.24 from that at 158 cm⁻¹ (56% Sb and 34% F). The lowest vibration that adds 0.1 or more is at 61 cm⁻¹ (89% Sb and 11% F), and adds 0.12. The polar vibrations' mean frequency, weighted by what each adds and taken over inverse squares, is 128 cm⁻¹.", "The lowest optical vibration's kinetic energy is 52% F, 24% Mn and 24% Cr, and the highest one's 65% F and 31% Cr.", "Where the gap without exact exchange is narrow or closed, as it is here, HSE06's electronic permittivity can be far off.", "The structure's symmetry forbids piezoelectricity.", "For comparison, the crystal was relaxed again and calculated wholly in PBEsol, with a U of 2.8 eV on Cr and 3.9 eV on Mn. Its volume there is 0.4% smaller, and its space group is P-1. Its gap on the k-mesh is then 0.98 eV. That gives a mean electronic permittivity of 3.13 and a static one of 11.3, with the lowest vibration at 37 cm⁻¹. That relaxation, and any run in PBEsol with phonons or Berry phases, count in this record's times, but not in its values.", "The remaining notes are on the crystal's structure and ground state.", "The crystal's relaxation began in space group P-31c with 18 atoms in the primitive cell, and didn't keep that symmetry.", "Started from a learned potential's guess instead, DFT relaxes the crystal into another form, with space group C2/c and 16.65 Å³ per atom, which is 9 meV per atom lower.", "Another structure of this formula, one from Alexandria in space group C2/c too but with its atoms arranged differently, lies 9 meV per atom below the crystal."]}, "run_times": {"this_property": ["r²SCAN+U finite-difference Γ-point phonons with their ground state (36 atoms, 48 k-points, spin-polarised): 68 min on 16 vCPUs (Intel Xeon).", "r²SCAN+U single point with Berry-phase polarisation, 55 runs (36 atoms, 112 k-points, spin-polarised): 95 s to 12 min each on 16 vCPUs, summing to 4.4 h.", "HSE06 single point (36 atoms, 16 k-points, spin-polarised): 24 min on 16 vCPUs (Intel Xeon).", "HSE06 DFPT permittivity and Born charges with their ground state (36 atoms, 16 k-points, further k-points of its own for the field's response, spin-polarised): 42 min on 32 vCPUs (Intel Xeon).", "PBEsol+U single point, 4 runs (36 atoms, spin-polarised): from 18 s (20 k-points) to 42 s (72 k-points) on 16 vCPUs, summing to 1.8 min.", "PBEsol+U search for the lowest filling of the orbitals (36 atoms, 6 k-points, spin-polarised, light settings): 2.0 min on 4 vCPUs (Intel Xeon).", "PBEsol+U relaxation, 2 runs (36 atoms, spin-polarised): 18 s (20 k-points, 7 steps) and 21 s (36 k-points, 2 steps) on 16 vCPUs.", "PBEsol+U single point with band energies, 2 runs (36 atoms, 72 k-points, spin-polarised): 38 s (bands at 22 k-points) and 2.6 min (bands at 155 k-points) on 16 vCPUs (Intel Xeon).", "PBEsol+U DFPT Γ-point phonons, permittivity and Born charges with their ground state (36 atoms, 48 k-points, further k-points of its own for the field's response, spin-polarised): 19 min on 16 vCPUs (Intel Xeon).", "Together these used 123 vCPU-hours."]}}